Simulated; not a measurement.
{"formula": "Sc3Ir2Cu", "space_group": "P4/mmm", "property": "plasma frequency and Fermi velocity", "method": {"name": "r²SCAN", "program": "The DFT code and BoltzTraP2 26.3.1", "known_error": "In our tests on 28 metals, its plasma frequencies missed the measured ones by 13% in the median and were mostly too high, most of all in the magnets Fe and FeSn, at 1.7 and 2.6 times the measured."}, "notes": ["BoltzTraP2 interpolated the bands from 1200 irreducible k-points. The sums over the Fermi surface are at 300 K, without spin–orbit coupling. The plasma frequency is Drude's, unscreened. All electrons are taken to have one mean free path λ, which isn't calculated. Correlations that make electrons heavier are left out."], "values": {"plasma_frequency_eV": 4.72, "rms_fermi_velocity_1e5_m_per_s": 6.01, "resistivity_times_mean_free_path_1e-16_ohm_m2": 13.9, "lowest_plasma_frequency_eV": 4.4, "highest_plasma_frequency_eV": 5.31, "resistivity_times_mean_free_path_along_best_axis_1e-16_ohm_m2": 11.2, "resistivity_times_mean_free_path_along_worst_axis_1e-16_ohm_m2": 15.8}, "structure": {"cell": {"a": 3.173, "c": 9.969}, "sites": [["Sc", "1a", 0, 0, 0], ["Sc", "2g", 0, 0, 0.33], ["Ir", "2h", 0.5, 0.5, 0.1672], ["Cu", "1d", 0.5, 0.5, 0.5]], "relaxed_in": "r²SCAN", "starting_structure": "a calculated one from the Alexandria database"}, "ground_state": {"method": "r²SCAN", "program": "dft", "energy_above_hull_meV_per_atom": 16, "magnetic_order": "none"}, "notes_on_the_results": {"notes": ["The plasma frequency is 4.40 eV in the ab plane and 5.31 along c, with a root mean square of 4.72. On their own k-mesh, these sums have 0.39 states per eV and atom at the Fermi level.", "The resistivity times λ is 15.8 × 10⁻¹⁶ Ω m² in the ab plane and 11.2 along c, with a harmonic mean of 13.9."]}, "run_times": {"this_property": ["r²SCAN single point with band energies, 5 runs (6 atoms, 432 k-points): from 13 s (bands at 207 k-points) to 30 s (bands at 320 k-points) on 4 vCPUs, summing to 2.0 min.", "r²SCAN single point with band energies, 2 runs (6 atoms, 432 k-points): 7 s (bands at 480 k-points) and 9 s (bands at 1,200 k-points) on 16 vCPUs.", "BoltzTraP2, band interpolation and Boltzmann transport, 4 runs (6 atoms, 7 bands): from 8 s (207 irreducible k-points) to 15 s (1,200 irreducible k-points) on 4 vCPUs (AMD EPYC), summing to 43 s.", "Together these used 15 vCPU-minutes."]}}